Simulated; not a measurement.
{"series": "Guests put into the same voids of amorphous Ti₄₂C₁₇N₄₁, in which only the guest changes", "guest": "Hf", "host": "amorphous Ti₄₂C₁₇N₄₁", "what": "One extra Hf atom, put in turn into each cell's roomiest void and the roomiest that lies 4.5 Å or more from that, and the lowest way that was found out of the place in which it comes to rest. That can be the site of a host atom, which it has pushed away. These are single hops, often uphill or with neighbours moving too, and not a path across the film.", "method": "Plane-wave PAW DFT in our DFT code, in neutral cells at the host's own lattice, with a Gaussian smearing of 0.1 eV and no vibrational terms. r²SCAN relaxed the atoms to about 0.025 eV/Å, and ran climbing-image elastic bands to 0.06, at the one k-point (¼, ¼, ¼) and without the program's default test that a top has only one unstable direction. Its energies are single points with a search for lower electronic states, on a shifted 2×2×2 mesh, with a smooth cutoff centred on 510 eV, and are extrapolated to no smearing. PBEsol and RPBE have the same structures, scaled to the host's volume in that functional, with no relaxation or search of their own, so a very low barrier can come out negative. They start from r²SCAN's state, or for a foreign guest from V to Ni afresh, with a moment on it.", "search": "The learned potential PET-MAD-S 1.6 let the guest fall, up to six times, to any lower state that it found within 2 Å or behind a barrier under 0.3 eV. It then pulled it in up to 16 directions until it rested in a well 2 Å or more away, and relaxed up to six of those paths. r²SCAN ran up to four of the lowest. From r²SCAN's start, another learned potential then made bands to up to 32 points around the guest, and r²SCAN ran up to three of the lowest. Where r²SCAN met a lower start, both searches proposed again from there, for up to six rounds in all. r²SCAN's lowest band from the last start that moves the guest 1.8 Å or more is given, with any that ends in a well preferred.", "definitions": "The solution energy is the cell's with the guest, less the host's and that of an atom of the guest's element. Where the host relaxed to a lower state once the guest was taken out, that state is the reference (host_settled_by_eV). The barrier is the path's top over its start, and the top over the element is the sum of those two. Any settling of the glass along the path counts in its top and end. An element's reference is its crystal, relaxed in each functional: hexagonal close-packed Hf. A rate is (kT/h) exp(−barrier/kT), with that prefactor assumed, for a guest that is already at the start. It ignores the hop back, and so is no rate of diffusion. Neighbours lie within 0.45 Å of the sum of the two covalent radii. Charges and volumes are Bader's, and are null where the program warned of unstable basins at or beside the guest, and for Be, whose charges proved erratic. Moments are Hirshfeld's, and in a host that is otherwise no magnet a small one on the cell alone may be an artefact. atoms_near lists those within 3.6 Å of the guest, by their x, y and z from it in Å. band is at the one k-point, and gives each image's distance of the guest from its start in Å, and its energy in eV. Of the other bands, an unfinished one was usually stopped as too high, so its top is no saddle, and one to no well ends under 0.05 eV below its top. band's_warnings are the program's own codes. estimated_change_at_a_relaxed_volume_eV comes from the pressures and the bulk modulus, and isn't included in any value.", "lab_check": "This missed its check. It rests on three loose measurements of Cu's activation energy, with a mark of 25% on average. The last probably includes the energy of solution, and our mean top over the element is 58% under it. We found no value that we could use for amorphous Ta–N, Ta–Si–N, Ti–Si–N, W–N or a carbide. In 32 scored cases in metallic glasses the same barrier was on average 53% off, and too low in all. So these single hops' barriers and rates shouldn't be taken for those of long-range diffusion. No solution energy was checked.", "known_errors": "Sites differ, so in nitrides and carbides a case's mean solution energy has a standard error of about 0.24 eV (34% of its typical size), and its mean barrier one of 0.23 eV (18%). In other hosts those are 0.16 eV (26%) and 0.18 eV (16%). A missed path leaves a barrier too high, and a missed site leaves a solution energy too high and usually its barrier too low. A settling of the glass that no run exposed counts as binding, and leaves a solution energy too low. The later rounds of the search lowered the first round's top by over 0.1 eV in 161 of 791 voids. In 5% of hops the motion across the top is chiefly the host's, so the barrier of the guest's own step may differ. In 15 cases, a search twice as hard from another seed moved 90 solution energies by a mean of 0.24 eV (31% of their mean size): 22 down and 14 up by over 0.1 eV, and at worst by 2.0. It moved 88 barriers by a mean of 0.29 eV (22% of their mean size): 22 down and 24 up by over 0.1 eV, and at worst by 2.5. It moved those 15 cases' mean barriers by a mean of 0.16 eV (12% of their mean size). Going from the one k-point to the mesh moved 1309 barriers of voids and vacancies by a mean of 0.05 eV (5% of their mean size), and a 3×3×3 mesh then moved 16 voids' barriers by a mean of 0.02 eV (1% of their mean size). VASP's r²SCAN, on the same structures, differed from 23 barriers by a mean of 0.005 eV (0.5% of their mean size). The test of a top's order left 13 voids' barriers unchanged, 12 of them in metallic glasses. Three more, in trial cells of nitrides, gave no comparison, as the repeat found a lower start. No larger cell was tried.", "the_host": {"cells": "3 periodic cells with no surface, chosen from four or five for a low energy and no strong Bragg peak, though so small a cell can be partly ordered or demixed. Learned potentials quenched them from the melt (NEP89, under 1 GPa, at about 100 K/ps; PET-MAD-S 1.6 at about 800 K/ps), with springs to keep hot anions from pairing. The learned PET-MAD-S 1.6 annealed each briefly and kept whichever of 380 or more local disturbances, swaps of unlike atoms among them, lowered it, and r²SCAN relaxed it to about zero stress. Such a glass can still settle further, and a deposited film can be more porous, less pure or crystalline.", "atoms_in_a_cell": {"C": 20, "N": 50, "Ti": 50}, "in_r²SCAN_without_spin": {"density_g_cm3": 4.28, "one_cell's_rough_bulk_modulus_GPa": 150, "states_at_the_Fermi_level_per_eV_and_atom": 0.25, "mean_Bader_charges_e": {"C": -0.75, "N": -1.59, "Ti": 1.89}}}, "over_the_voids": {"solution_energy_eV": {"count": 6, "mean": {"r²SCAN": -1.92, "PBEsol": -2.42, "RPBE": -1.58}, "r²SCAN's_range": [-4.73, -0.61], "r²SCAN's_standard_error": 0.59, "methods'_agreement_beyond_0.05_eV": {"on_each_member's_sign": {"agree": 6, "disagree": 0}, "on_each_pair's_order": {"agree": 14, "disagree": 0, "too_close_to_tell": 1}}}, "barrier_eV": {"count": 6, "mean": {"r²SCAN": 1.59, "PBEsol": 1.53, "RPBE": 1.48}, "r²SCAN's_range": [0.44, 2.67], "r²SCAN's_standard_error": 0.35, "methods'_agreement_beyond_0.05_eV": {"on_each_member's_sign": {"agree": 6, "disagree": 0}, "on_each_pair's_order": {"agree": 13, "disagree": 0, "too_close_to_tell": 2}}}, "top_over_the_element_eV": {"count": 6, "mean": {"r²SCAN": -0.33, "PBEsol": -0.88, "RPBE": -0.1}, "r²SCAN's_range": [-2.06, 1.52], "r²SCAN's_standard_error": 0.49, "methods'_agreement_beyond_0.05_eV": {"on_each_member's_sign": {"agree": 4, "disagree": 1, "too_close_to_tell": 1}, "on_each_pair's_order": {"agree": 13, "disagree": 1, "too_close_to_tell": 1}}}}, "voids": [{"cell": 1, "solution_energy_eV": {"r²SCAN": -1.69, "PBEsol": -2.06, "RPBE": -1.16}, "barrier_eV": {"r²SCAN": 1.17, "PBEsol": 1.16, "RPBE": 1.13}, "top_over_the_element_eV": {"r²SCAN": -0.52, "PBEsol": -0.91, "RPBE": -0.02}, "end_over_start_eV": {"r²SCAN": 0.25, "PBEsol": 0.34, "RPBE": 0.17}, "log10_of_the_hop's_rate_per_s": {"100 °C": {"r²SCAN": -2.9, "PBEsol": -2.7, "RPBE": -2.4, "spread": 0.5}, "400 °C": {"r²SCAN": 4.4, "PBEsol": 4.5, "RPBE": 4.7, "spread": 0.3}}, "host_settled_by_eV": {"r²SCAN": 0.27}, "in_r²SCAN": {"start's_distance_from_the_void_Å": 0.2, "at_the_start": {"neighbours": {"C": {"count": 4, "shortest_Å": 2.16, "mean_Å": 2.45}, "N": {"count": 4, "shortest_Å": 2.15, "mean_Å": 2.21}, "Ti": {"count": 8, "shortest_Å": 2.93, "mean_Å": 3.28}}, "charge_e": 2.16, "volume_Å³": 11.8, "moment_μB": 0.0, "atoms_near": "N -1.53 -0.51 1.41; N 1.89 -0.82 0.65; C -0.38 0.76 -1.99; N 0.51 1.89 1.08; N -0.12 -2.03 -1.12; C -0.84 2.08 0.91; C -1.32 1.65 -1.49; C -1.70 2.00 -0.18; Ti -1.52 -2.48 0.34; Ti 1.03 -0.85 -2.62; Ti 2.26 0.84 1.73; C -2.75 -0.83 1.18; Ti 1.76 -2.63 -0.52; Ti -0.37 -1.38 3.02; N 0.79 0.40 3.36; C -0.01 0.77 -3.39; Ti -0.59 1.90 2.98; N -2.88 -1.76 -1.24"}, "host_atoms_displaced_over_1_Å_at_the_start": {}, "rise_in_the_cell's_pressure_on_insertion_GPa": 0.46, "estimated_change_at_a_relaxed_volume_eV": {"solution_energy": -0.01, "barrier": 0.01}, "at_the_top": {"neighbours": {"C": {"count": 5, "shortest_Å": 2.17, "mean_Å": 2.3}, "N": {"count": 4, "shortest_Å": 2.3, "mean_Å": 2.46}, "Ti": {"count": 9, "shortest_Å": 2.78, "mean_Å": 3.41}}, "charge_e": 2.04, "volume_Å³": 12.7, "moment_μB": 0.0, "atoms_near": "C 0.64 0.88 -1.87; C -1.62 -0.74 1.42; N -0.73 -0.11 2.18; C -0.33 1.80 -1.47; C 0.15 2.17 0.92; C -0.73 2.24 -0.18; N 0.86 -2.02 -0.88; N 1.41 1.66 1.02; N -1.80 -1.76 -1.13; Ti -0.46 -2.68 0.58; Ti 2.03 -0.79 -2.32; N 3.06 -0.94 0.66; Ti -0.51 -1.97 -2.59; Ti 0.33 1.58 2.93; C 1.06 0.82 -3.23; Ti -3.14 -1.65 0.37; Ti 3.10 0.65 1.70; Ti -1.90 2.66 1.51"}, "moving_most_across_the_top": "the guest", "at_the_end": {"neighbours": {"C": {"count": 5, "shortest_Å": 2.24, "mean_Å": 2.38}, "N": {"count": 3, "shortest_Å": 2.17, "mean_Å": 2.21}, "Ti": {"count": 8, "shortest_Å": 2.98, "mean_Å": 3.17}}, "charge_e": 1.95, "volume_Å³": 12.3, "moment_μB": 0.0}, "jump_Å": 2.24, "neighbours_left_behind": 8, "other_atoms_that_moved_over_1_Å": [], "band": [[0.0, 0.0], [0.1, 0.34], [0.2, 0.46], [0.2, 0.25], [0.4, 0.7], [1.0, 1.15], [1.6, 0.75], [1.9, 0.56], [2.2, 0.35]], "other_bands'_tops_eV": ["1.15", "1.58 (unfinished)", "1.81 (unfinished)"], "moved_with_spin": false, "rise_in_the_cell's_pressure_from_start_to_top_GPa": -0.43}}, {"cell": 1, "solution_energy_eV": {"r²SCAN": -4.73, "PBEsol": -5.56, "RPBE": -4.45}, "barrier_eV": {"r²SCAN": 2.67, "PBEsol": 2.55, "RPBE": 2.39}, "top_over_the_element_eV": {"r²SCAN": -2.06, "PBEsol": -3.01, "RPBE": -2.06}, "end_over_start_eV": {"r²SCAN": 1.94, "PBEsol": 1.67, "RPBE": 1.64}, "log10_of_the_hop's_rate_per_s": {"100 °C": {"r²SCAN": -23.2, "PBEsol": -21.5, "RPBE": -19.4, "spread": 3.8}, "400 °C": {"r²SCAN": -6.8, "PBEsol": -5.9, "RPBE": -4.8, "spread": 2.0}}, "in_r²SCAN": {"start's_distance_from_the_void_Å": 1.5, "at_the_start": {"neighbours": {"C": {"count": 1, "shortest_Å": 2.24, "mean_Å": 2.24}, "N": {"count": 4, "shortest_Å": 2.06, "mean_Å": 2.13}, "Ti": {"count": 9, "shortest_Å": 2.94, "mean_Å": 3.3}}, "charge_e": 2.27, "volume_Å³": 12.1, "moment_μB": 0.0, "atoms_near": "N -1.81 0.12 -0.97; N 0.50 -2.01 0.41; N -0.98 -0.08 1.89; N 1.10 1.76 0.79; C 0.57 1.23 -1.78; Ti -0.30 1.91 2.22; Ti 2.05 -2.13 -0.76; Ti 2.31 1.87 -0.79; Ti -0.31 -2.05 2.31; Ti -1.10 0.96 -2.87; Ti -2.86 -0.71 1.44; C 2.02 -0.79 -2.49; N -2.07 2.47 0.83; N 0.64 2.54 -2.06; C 3.01 -1.41 1.01"}, "host_atoms_displaced_over_1_Å_at_the_start": {"C": 2, "N": 2, "Ti": 2}, "rise_in_the_cell's_pressure_on_insertion_GPa": 1.53, "estimated_change_at_a_relaxed_volume_eV": {"solution_energy": -0.06, "barrier": -0.14}, "at_the_top": {"neighbours": {"C": {"count": 1, "shortest_Å": 2.2, "mean_Å": 2.2}, "N": {"count": 5, "shortest_Å": 2.01, "mean_Å": 2.21}, "Ti": {"count": 9, "shortest_Å": 2.68, "mean_Å": 3.19}}, "charge_e": 2.22, "volume_Å³": 11.2, "moment_μB": 0.0, "atoms_near": "N -1.51 -1.02 -0.86; N 1.75 0.29 1.10; N -1.42 0.93 1.27; N 1.06 0.68 -1.76; C 1.22 -0.76 -1.66; N -0.40 -1.59 2.09; Ti 0.36 0.34 2.63; Ti -0.55 -0.62 -2.74; Ti 2.86 0.10 -0.57; Ti -2.91 0.46 0.01; N 0.41 2.95 -0.20; Ti 1.91 2.42 1.15; Ti -0.99 2.92 1.22; Ti 1.49 2.53 -1.67; N 0.54 2.45 2.52; Ti -2.22 -2.25 1.65; C -2.44 1.74 -1.95"}, "moving_most_across_the_top": "the guest", "at_the_end": {"neighbours": {"C": {"count": 2, "shortest_Å": 2.14, "mean_Å": 2.47}, "N": {"count": 5, "shortest_Å": 2.13, "mean_Å": 2.2}, "Ti": {"count": 7, "shortest_Å": 2.85, "mean_Å": 2.98}}, "charge_e": 2.19, "volume_Å³": 11.0, "moment_μB": 0.0}, "jump_Å": 2.48, "neighbours_left_behind": 7, "other_atoms_that_moved_over_1_Å": [], "band": [[0.0, 0.0], [0.1, 0.16], [0.5, 0.93], [1.1, 1.85], [1.7, 2.68], [2.1, 2.28], [2.4, 2.02], [2.5, 1.94]], "other_bands'_tops_eV": ["2.87", "2.87 (unfinished)", "4.73 (unfinished)", "6.97 (unfinished)"], "moved_with_spin": false, "rise_in_the_cell's_pressure_from_start_to_top_GPa": 1.22}}, {"cell": 2, "solution_energy_eV": {"r²SCAN": -1.84, "PBEsol": -2.31, "RPBE": -1.4}, "barrier_eV": {"r²SCAN": 2.15, "PBEsol": 2.14, "RPBE": 2.12}, "top_over_the_element_eV": {"r²SCAN": 0.31, "PBEsol": -0.17, "RPBE": 0.73}, "end_over_start_eV": {"r²SCAN": 0.86, "PBEsol": 0.98, "RPBE": 0.85}, "log10_of_the_hop's_rate_per_s": {"100 °C": {"r²SCAN": -16.1, "PBEsol": -16.0, "RPBE": -15.8, "spread": 0.3}, "400 °C": {"r²SCAN": -2.9, "PBEsol": -2.9, "RPBE": -2.7, "spread": 0.2}}, "in_r²SCAN": {"start's_distance_from_the_void_Å": 0.6, "at_the_start": {"neighbours": {"N": {"count": 6, "shortest_Å": 2.12, "mean_Å": 2.2}, "Ti": {"count": 11, "shortest_Å": 2.96, "mean_Å": 3.28}}, "charge_e": 2.3, "volume_Å³": 10.9, "moment_μB": 0.0, "atoms_near": "N -1.21 1.48 -0.91; N -0.72 1.05 1.71; N -1.80 -1.12 0.27; N 1.03 -1.17 -1.56; N 1.58 1.57 -0.27; N 1.82 -0.57 1.37; Ti 0.58 2.63 1.24; C 1.44 2.06 -1.57; Ti 0.79 0.30 2.88; Ti -2.77 0.14 -1.20; Ti 2.91 -0.77 -0.29; Ti -2.22 -0.35 2.15; Ti -0.28 -1.26 -3.04; Ti -0.45 2.03 -2.65; Ti 0.91 -3.16 -0.80; C -3.18 -1.23 0.37; N -2.00 -0.63 -2.76; Ti 2.03 0.16 -2.92"}, "host_atoms_displaced_over_1_Å_at_the_start": {"N": 1, "Ti": 1}, "rise_in_the_cell's_pressure_on_insertion_GPa": 0.44, "estimated_change_at_a_relaxed_volume_eV": {"solution_energy": -0.01, "barrier": 0.0}, "at_the_top": {"neighbours": {"C": {"count": 1, "shortest_Å": 2.37, "mean_Å": 2.37}, "N": {"count": 5, "shortest_Å": 2.05, "mean_Å": 2.34}, "Ti": {"count": 8, "shortest_Å": 2.64, "mean_Å": 3.26}}, "charge_e": 1.97, "volume_Å³": 13.9, "moment_μB": 0.1, "cell's_moment_μB": 0.6, "atoms_near": "N -0.73 0.44 -1.86; N -0.92 -0.57 1.82; N 2.06 -0.10 -0.75; C -1.99 0.23 1.25; N -0.09 2.62 0.15; Ti -1.81 1.84 -0.55; N -1.79 -1.88 -0.89; Ti 1.96 -2.03 0.04; Ti 1.49 -0.22 -2.69; Ti -1.69 -1.15 -2.72; Ti -1.04 0.89 3.18; Ti -3.38 -0.72 -0.25; N 0.40 2.16 2.74; Ti 0.19 -1.88 2.99; N 0.23 -1.93 -2.97"}, "moving_most_across_the_top": "the guest", "at_the_end": {"neighbours": {"C": {"count": 1, "shortest_Å": 2.67, "mean_Å": 2.67}, "N": {"count": 6, "shortest_Å": 2.01, "mean_Å": 2.31}, "Ti": {"count": 9, "shortest_Å": 2.82, "mean_Å": 3.25}}, "charge_e": 2.23, "volume_Å³": 11.8, "moment_μB": 0.0}, "jump_Å": 3.2, "neighbours_left_behind": 12, "other_atoms_that_moved_over_1_Å": ["Ti 1.2", "Ti 1.1"], "band": [[0.0, 0.0], [0.2, 0.18], [0.3, 0.31], [0.6, 0.25], [0.6, 0.28], [0.9, 1.07], [1.9, 2.25], [2.7, 1.79], [2.9, 1.19], [3.1, 0.99], [3.2, 0.97]], "other_bands'_tops_eV": ["2.31", "2.41", "2.44 (unfinished)"], "moved_with_spin": false, "rise_in_the_cell's_pressure_from_start_to_top_GPa": -0.02}}, {"cell": 2, "solution_energy_eV": {"r²SCAN": -1.31, "PBEsol": -1.86, "RPBE": -0.92}, "barrier_eV": {"r²SCAN": 0.44, "PBEsol": 0.51, "RPBE": 0.57}, "top_over_the_element_eV": {"r²SCAN": -0.87, "PBEsol": -1.35, "RPBE": -0.34}, "end_over_start_eV": {"r²SCAN": 0.27, "PBEsol": 0.35, "RPBE": 0.48}, "log10_of_the_hop's_rate_per_s": {"100 °C": {"r²SCAN": 6.9, "PBEsol": 5.9, "RPBE": 5.1, "spread": 1.8}, "400 °C": {"r²SCAN": 9.9, "PBEsol": 9.3, "RPBE": 8.8, "spread": 1.1}}, "in_r²SCAN": {"start's_distance_from_the_void_Å": 0.6, "at_the_start": {"neighbours": {"N": {"count": 6, "shortest_Å": 2.04, "mean_Å": 2.34}, "Ti": {"count": 10, "shortest_Å": 2.85, "mean_Å": 3.22}}, "charge_e": 2.13, "volume_Å³": 12.3, "moment_μB": 0.0, "atoms_near": "N -1.50 0.88 -1.07; N 1.47 1.00 -1.24; N 0.98 1.47 1.40; N -1.36 -0.22 1.86; N 0.13 -1.48 -1.89; N 1.44 -1.07 2.20; Ti 2.70 0.14 0.91; Ti 0.27 0.52 2.94; C -2.59 1.52 -0.42; Ti 1.24 2.77 -0.22; Ti 2.02 -0.69 -2.24; Ti -2.77 -1.22 0.70; Ti -1.54 -0.63 -2.73; Ti -1.03 -2.93 -0.95; N -2.60 -1.55 -1.22; Ti -0.45 -2.03 2.54; C 2.82 -1.74 -0.34; C -0.04 -3.38 0.92"}, "host_atoms_displaced_over_1_Å_at_the_start": {}, "rise_in_the_cell's_pressure_on_insertion_GPa": 0.34, "estimated_change_at_a_relaxed_volume_eV": {"solution_energy": 0.0, "barrier": 0.0}, "at_the_top": {"neighbours": {"C": {"count": 2, "shortest_Å": 2.52, "mean_Å": 2.69}, "N": {"count": 4, "shortest_Å": 2.05, "mean_Å": 2.14}, "Ti": {"count": 9, "shortest_Å": 2.69, "mean_Å": 3.33}}, "charge_e": 2.06, "volume_Å³": 13.9, "moment_μB": 0.0, "atoms_near": "N -1.25 -0.12 -1.63; N 1.68 -0.02 -1.33; N 1.49 0.72 1.39; N -1.03 -1.03 1.64; C -2.29 0.54 -0.89; Ti 1.83 1.95 -0.33; C -1.96 1.94 -0.74; Ti 0.77 -0.44 2.90; Ti 2.94 -0.81 0.55; Ti -2.32 -2.17 0.34; N -3.32 -0.22 -0.36; N 0.15 2.26 -2.48; N 1.90 -2.02 1.95; Ti -2.06 0.60 2.79; Ti 1.28 0.90 -3.22; Ti -1.64 1.25 -2.94"}, "moving_most_across_the_top": "the guest", "at_the_end": {"neighbours": {"C": {"count": 2, "shortest_Å": 2.3, "mean_Å": 2.33}, "N": {"count": 5, "shortest_Å": 2.14, "mean_Å": 2.29}, "Ti": {"count": 7, "shortest_Å": 2.74, "mean_Å": 3.25}}, "charge_e": 2.15, "volume_Å³": 12.1, "moment_μB": 0.0}, "jump_Å": 2.32, "neighbours_left_behind": 10, "other_atoms_that_moved_over_1_Å": [], "band": [[0.0, 0.0], [0.2, 0.06], [0.4, 0.06], [0.5, 0.09], [0.8, 0.21], [1.1], [1.5, 0.21], [1.7, 0.22], [1.9, 0.31], [2.1, 0.23], [2.3, 0.17]], "other_bands'_tops_eV": ["0.32", "0.32"], "moved_with_spin": false, "rise_in_the_cell's_pressure_from_start_to_top_GPa": -0.3}}, {"cell": 3, "solution_energy_eV": {"r²SCAN": -1.35, "PBEsol": -1.89, "RPBE": -1.0}, "barrier_eV": {"r²SCAN": 0.96, "PBEsol": 0.94, "RPBE": 0.62}, "top_over_the_element_eV": {"r²SCAN": -0.39, "PBEsol": -0.95, "RPBE": -0.38}, "end_over_start_eV": {"r²SCAN": 0.6, "PBEsol": 0.64, "RPBE": 0.29}, "log10_of_the_hop's_rate_per_s": {"100 °C": {"r²SCAN": -0.1, "PBEsol": 0.1, "RPBE": 4.5, "spread": 4.6}, "400 °C": {"r²SCAN": 6.0, "PBEsol": 6.1, "RPBE": 8.5, "spread": 2.5}}, "in_r²SCAN": {"start's_distance_from_the_void_Å": 0.9, "at_the_start": {"neighbours": {"C": {"count": 1, "shortest_Å": 2.36, "mean_Å": 2.36}, "N": {"count": 5, "shortest_Å": 2.01, "mean_Å": 2.28}, "Ti": {"count": 10, "shortest_Å": 2.89, "mean_Å": 3.29}}, "charge_e": 2.1, "volume_Å³": 13.0, "moment_μB": 0.0, "atoms_near": "N -0.14 -1.79 -0.92; N -0.26 -1.01 1.85; N -1.80 1.00 0.93; N 1.79 0.35 -1.34; C 2.31 0.49 -0.07; N 0.21 2.53 -1.09; Ti -0.55 1.04 2.64; Ti 1.65 -1.56 -1.93; Ti 0.25 -2.91 0.71; Ti -1.29 2.81 0.11; Ti -3.14 0.63 -0.46; Ti 0.97 1.48 -2.83; N -0.23 2.89 1.84; N -0.15 0.05 -3.51; Ti 2.17 2.75 -0.60; Ti 1.35 -1.20 3.08; Ti -2.08 -1.99 2.15; N -2.96 -0.45 -2.00"}, "host_atoms_displaced_over_1_Å_at_the_start": {"Ti": 1}, "rise_in_the_cell's_pressure_on_insertion_GPa": 1.09, "estimated_change_at_a_relaxed_volume_eV": {"solution_energy": -0.03, "barrier": -0.17}, "at_the_top": {"neighbours": {"N": {"count": 5, "shortest_Å": 2.0, "mean_Å": 2.12}, "Ti": {"count": 12, "shortest_Å": 2.78, "mean_Å": 3.35}}, "charge_e": 2.25, "volume_Å³": 11.7, "moment_μB": 0.0, "cell's_moment_μB": 0.2, "atoms_near": "N -1.55 -1.20 0.37; N 1.40 -0.96 -1.11; N 1.24 -0.11 1.72; N -0.42 2.00 0.72; N -1.24 0.56 -1.85; Ti -1.79 2.01 -0.67; Ti 2.02 -2.10 0.43; Ti 0.27 -1.62 2.60; Ti 0.95 1.89 2.29; Ti -0.02 -0.24 -3.13; N -0.68 -2.00 -2.55; N 0.48 -3.00 1.36; Ti -2.41 -1.41 -1.88; Ti -3.35 -0.38 0.83; Ti -1.37 -3.21 0.47; Ti -1.94 2.02 2.16"}, "moving_most_across_the_top": "Ti, 3.1 Å from the guest", "at_the_end": {"neighbours": {"N": {"count": 6, "shortest_Å": 2.02, "mean_Å": 2.3}, "Ti": {"count": 10, "shortest_Å": 2.91, "mean_Å": 3.31}}, "charge_e": 2.31, "volume_Å³": 11.9, "moment_μB": 0.0, "cell's_moment_μB": 0.6}, "jump_Å": 2.04, "neighbours_left_behind": 8, "other_atoms_that_moved_over_1_Å": ["Ti 1.8"], "band": [[0.0, 0.0], [0.2, 0.17], [0.5, 0.31], [0.8, 0.35], [1.2, 0.57], [1.6, 0.36], [1.7, 0.13], [1.8, 0.34], [1.8, 0.95], [2.0, 0.62], [2.0, 0.55]], "other_bands'_tops_eV": ["2.60 (unfinished)", "2.67 (unfinished)", "2.89 (unfinished)", "1.60 (unfinished)"], "moved_with_spin": false, "rise_in_the_cell's_pressure_from_start_to_top_GPa": 1.71}}, {"cell": 3, "took_the_site_of_a_host_atom": "Ti", "solution_energy_eV": {"r²SCAN": -0.61, "PBEsol": -0.81, "RPBE": -0.55}, "barrier_eV": {"r²SCAN": 2.13, "PBEsol": 1.91, "RPBE": 2.04}, "top_over_the_element_eV": {"r²SCAN": 1.52, "PBEsol": 1.1, "RPBE": 1.49}, "end_over_start_eV": {"r²SCAN": 1.39, "PBEsol": 1.07, "RPBE": 1.48}, "log10_of_the_hop's_rate_per_s": {"100 °C": {"r²SCAN": -15.9, "PBEsol": -12.8, "RPBE": -14.6, "spread": 3.1}, "400 °C": {"r²SCAN": -2.8, "PBEsol": -1.1, "RPBE": -2.1, "spread": 1.7}}, "in_r²SCAN": {"start's_distance_from_the_void_Å": 2.8, "at_the_start": {"neighbours": {"N": {"count": 5, "shortest_Å": 2.09, "mean_Å": 2.17}, "Ti": {"count": 9, "shortest_Å": 2.97, "mean_Å": 3.23}}, "charge_e": 2.03, "volume_Å³": 13.8, "moment_μB": 0.0, "atoms_near": "N 0.57 -1.69 -1.09; N 1.84 0.99 0.20; N -1.97 -0.04 -0.90; N 0.33 -1.33 1.73; N -0.03 1.67 -1.53; Ti 0.75 -2.84 0.46; Ti -1.86 2.19 -0.83; Ti 1.28 2.51 1.31; Ti 0.06 0.10 3.14; Ti -0.99 -1.91 -2.31; Ti 0.24 0.64 -3.17; Ti 2.09 2.04 -1.43; N -0.53 3.34 1.01; Ti 2.36 -1.59 -2.13"}, "host_atoms_displaced_over_1_Å_at_the_start": {"N": 2, "Ti": 3}, "rise_in_the_cell's_pressure_on_insertion_GPa": 3.24, "estimated_change_at_a_relaxed_volume_eV": {"solution_energy": -0.27, "barrier": 0.13}, "at_the_top": {"neighbours": {"N": {"count": 4, "shortest_Å": 2.03, "mean_Å": 2.1}, "Ti": {"count": 9, "shortest_Å": 2.96, "mean_Å": 3.23}}, "charge_e": 1.89, "volume_Å³": 15.6, "moment_μB": 0.0, "atoms_near": "N 0.49 1.71 -0.96; N -1.56 0.09 -1.38; N 1.06 -1.22 -1.36; N 1.08 -1.18 1.51; Ti 1.49 -2.56 0.10; Ti 1.19 0.70 -2.63; Ti -1.24 2.50 -1.18; Ti 0.79 0.23 2.96; N 2.85 0.89 -0.96; Ti -0.42 -1.73 -2.60; N -2.60 -1.60 0.87; Ti 2.09 2.48 0.41; Ti -2.91 -1.08 -1.06; Ti -1.23 2.59 2.10; N -0.45 -3.44 0.78; N -2.51 2.54 0.30"}, "moving_most_across_the_top": "N, 2.0 Å from the guest", "at_the_end": {"neighbours": {"C": {"count": 2, "shortest_Å": 2.66, "mean_Å": 2.69}, "N": {"count": 5, "shortest_Å": 2.03, "mean_Å": 2.17}, "Ti": {"count": 8, "shortest_Å": 2.73, "mean_Å": 3.09}}, "charge_e": 2.08, "volume_Å³": 11.6, "moment_μB": 0.0}, "jump_Å": 2.74, "neighbours_left_behind": 8, "other_atoms_that_moved_over_1_Å": ["Ti 3.3", "N 3.0", "Ti 1.1"], "band": [[0.0, 0.0], [0.1, 0.46], [0.1, 0.96], [0.8, 2.08], [1.4, 1.89], [1.6, 1.04], [1.7, 0.66], [1.8, 0.76], [2.2, 0.62], [2.5, 1.52], [2.7, 1.39]], "band's_warnings": ["neb_end_point"], "other_bands'_tops_eV": ["2.26 (unfinished)", "2.48 (unfinished)"], "moved_with_spin": false, "rise_in_the_cell's_pressure_from_start_to_top_GPa": -0.93}}], "run_times": ["a search for paths on the learned potential PET-MAD-S 1.6 (121 atoms): 9,994 s on 16 vCPUs (AMD EPYC).", "r²SCAN relaxations and elastic bands in our DFT code, for a guest in a void, 11 runs (121 atoms): 23 to 73 s each on one H100.", "searches for saddles and their ends with a learned potential, and not DFT, 8 runs (121 atoms): 48 to 192 s each on one shared H100.", "r²SCAN relaxations and elastic bands in our DFT code, for a guest in a void, 6 runs (121 atoms): 592 to 1,987 s each on 16 vCPUs (AMD EPYC 9755, Intel Xeon 6975P-C).", "searches for lower electronic states, and single points in r²SCAN, PBEsol and RPBE, in our DFT code, 7 runs (120 to 121 atoms): 30 to 106 s each on one H100.", "a search for paths on the learned potential PET-MAD-S 1.6, 3 runs (121 atoms): 2,497 to 2,965 s each on 4 vCPUs (AMD EPYC).", "r²SCAN relaxation of an element's crystal in our DFT code (2 atoms): 15 s on 8 vCPUs (AMD EPYC).", "PBEsol relaxation of an element's crystal in our DFT code (2 atoms): 10 s on 8 vCPUs (AMD EPYC).", "RPBE relaxation of an element's crystal in our DFT code (2 atoms): 11 s on 8 vCPUs (AMD EPYC).", "searches for lower electronic states, and single points in r²SCAN, PBEsol and RPBE, in our DFT code, 3 runs (120 atoms): 31 to 37 s each on one H200."]}